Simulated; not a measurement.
{"formula": "Ba2ZrOSe3", "space_group": "Immm", "property": "electric field gradients and quadrupole couplings", "method": {"name": "r²SCAN+rVV10", "program": "dft", "known_error": "In our tests on 74 crystals, 83 quadrupole couplings of various elements lay typically 10% from the measured ones, and within 25% four times in five, though small ones can be far off."}, "notes": ["The gradients are for atoms at rest. Vzz is the tensor's principal value of largest size. A coupling is the size of eQVzz/h, for the isotope's tabulated quadrupole moment Q (Stone, IAEA, INDC(NDS)-0833, 2021). A site's number counts its element's sites in the structure's order.", "The remaining notes are on the crystal's structure and ground state.", "The gap in r²SCAN+rVV10 is typically 20 to 30% too narrow, by our tests."], "structure": {"cell": {"a": 4.147, "b": 5.289, "c": 16.981}, "sites": [["Ba", "4i", 0, 0, 0.353], ["Zr", "2a", 0, 0, 0], ["O", "2b", 0, 0.5, 0.5], ["Se", "2d", 0.5, 0, 0.5], ["Se", "4i", 0, 0, 0.1624]], "relaxed_in": "r²SCAN+rVV10", "starting_structure": "a calculated one from the Alexandria database"}, "values": {"sites": {"Ba": {"Vzz_1e21_V_per_m2": 5.7, "asymmetry": 0.05, "isotope": "137Ba", "quadrupole_coupling_size_MHz": 32.5, "highest_NQR_line_MHz": 16.3}, "Zr": {"Vzz_1e21_V_per_m2": -22.2, "asymmetry": 0.02, "isotope": "91Zr", "quadrupole_coupling_size_MHz": 94.6, "highest_NQR_line_MHz": 28.4}, "O": {"Vzz_1e21_V_per_m2": -2.29, "asymmetry": 0.27, "Vzz_axis": "along a (towards a neighbouring Zr)", "isotope": "17O", "quadrupole_coupling_size_MHz": 1.42, "highest_NQR_line_MHz": 0.419}, "Se1": {"Vzz_1e21_V_per_m2": -8.11, "asymmetry": 0.06}, "Se2": {"Vzz_1e21_V_per_m2": -7.74, "asymmetry": 0.11}}}, "ground_state": {"method": "r²SCAN+rVV10", "program": "dft", "energy_above_hull_meV_per_atom": 98, "magnetic_order": "none"}, "notes_on_the_results": {"notes": ["By Löwdin's projections, O's p orbital along the axis of Vzz holds 1.66 electrons, and the two across it 1.65 each on average. These counts move charge from anions to cations, so they compare only between sites with like neighbours, and to about 0.03 electron. In our tests an imbalance of under 0.2 electron followed the gradient poorly."]}, "run_times": {"this_property": ["r²SCAN+rVV10 single point with electric field gradients (7 atoms, 240 k-points): 10 s on 4 vCPUs (AMD EPYC).", "r²SCAN+rVV10 single point (7 atoms, 240 k-points): 11 s on 4 vCPUs (AMD EPYC).", "Together these used 84 vCPU-seconds."]}}